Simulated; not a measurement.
{"formula": "Pt2AlO6", "space_group": "Pnnm", "property": "band gap", "method": {"name": "HSE06, without phonons or spin–orbit coupling", "program": "dft", "known_error": "In our tests HSE06 and r²SCAN disagreed on which magnets are half-metals, as on Co₂MnSi and Co₂FeSi, and we have no test of one spin's gap against measurement."}, "notes": ["HSE06 exaggerates a metal's splitting of the spins, and can make a half-metal of one that really has no such gap, or no moments.", "The calculation keeps the crystal's symmetry, so it could miss a gap that needs orbitals or charges to order, or atoms to pair.", "Spin–orbit coupling, which is left out, can open a gap in a partly filled 4d or 5d shell.", "The remaining notes are on the crystal's structure and ground state.", "Without a U, r²SCAN can turn an insulating oxide or halide with moments into a metal.", "r²SCAN can give a metal moments that are too large, or that the real one lacks, and can choose the wrong order."], "values": {"band_gap_eV": 0.0, "gap_of_one_spin_eV": 2.86, "sizes_of_the_largest_moments_within_atomic_spheres_μB": {"O": 0.14, "Pt": 0.13}}, "structure": {"cell": {"a": 4.303, "b": 5.029, "c": 8.646}, "sites": [["Pt", "4e", 0, 0, 0.178], ["Al", "2c", 0, 0.5, 0], ["O", "4g", 0.217, 0.176, 0], ["O", "8h", 0.2412, 0.6632, 0.1566]], "relaxed_in": "r²SCAN", "starting_structure": "a calculated one from the Alexandria database"}, "ground_state": {"method": "r²SCAN", "program": "dft", "energy_above_hull_meV_per_atom": 60, "band_gap_eV": 0.0, "band_gap_with_spin_orbit_eV": 0.0, "magnetic_order": "ferromagnetic", "kind_of_order_is_decided_in_this_method": false}, "notes_on_the_results": {"notes": ["It is a half-metal in HSE06: the majority spin has a gap of 2.86 eV, with the Fermi level about 0.6 eV above the gap's lower edge.", "In r²SCAN it is a half-metal too."]}, "run_times": {"this_property": ["HSE06 single point with band energies (18 atoms, 108 k-points, bands at 15 k-points, spin-polarised): 59 s on 16 vCPUs (AMD EPYC).", "PBEsol+U single point (18 atoms, 18 k-points, spin-polarised): 23 s on 4 vCPUs (AMD EPYC 7R43).", "HSE06 single point (18 atoms, 108 k-points, spin-polarised): 73 s on 16 vCPUs (AMD EPYC).", "Together these used 37 vCPU-minutes."]}}